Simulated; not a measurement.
{"formula": "ZnMo2O7", "space_group": "P2_1", "property": "point defect", "of": {"defect": "C on O's site", "site": ["O", "2a", 0.3266, 0.5333, 0.1191]}, "method": {"name": "r²SCAN supercell at one k-point, searched from several starting structures in PBEsol, corrected for its size, and set against HSE06's band edges", "program": "VASP 6.6.1, with our DFT code for the band edges and the permittivity, and pydefect 0.10.1 for the correction", "known_error": "Twenty-four acceptors' levels were 0.26 eV from measured ones on average, and mostly too deep; formation energies were 0.5 eV off for Schottky and Frenkel pairs, nearly all in halides, and a like calculation of neutral oxygen vacancies was 0.8 eV off."}, "notes": ["Only the nearest neighbours are listed, so longer bonds may be left out.", "The remaining notes are on the crystal's structure and ground state.", "In a wide-gap oxide of Ti, V, Nb, Ta, Mo or W, the gap in r²SCAN is typically 0 to 15% below the measured edge of absorption, by our tests."], "caution": "Some of these results are doubtful; see the notes after them.", "values": {"stable_charges": null, "transition_levels": null, "formation_energy_with_fermi_level_at_valence_band_top_eV": null, "formation_energy_with_fermi_level_in_mid_gap_eV": null}, "structure": {"cell": {"a": 5.303, "b": 8.843, "c": 7.757, "beta": 84.76}, "sites": [["Zn", "2a", 0.148, 0, 0.3988], ["Mo", "2a", 0.3249, 0.4749, 0.8893], ["Mo", "2a", 0.3853, 0.6155, 0.3385], ["O", "2a", 0.0248, 0.5058, 0.8195], ["O", "2a", 0.1965, 0.4894, 0.4658], ["O", "2a", 0.2543, 0.7882, 0.409], ["O", "2a", 0.3099, 0.0889, 0.5983], ["O", "2a", 0.4023, 0.2853, 0.8654], ["O", "2a", 0.3266, 0.5333, 0.1191], ["O", "2a", 0.4558, 0.0772, 0.244]], "relaxed_in": "r²SCAN", "starting_structure": "a calculated one from the Alexandria database"}, "ground_state": {"method": "r²SCAN", "program": "our DFT code", "energy_above_hull_meV_per_atom": 52, "magnetic_order": "none"}, "notes_on_the_results": {"notes": ["Charges from +2 to −2 were calculated, in a supercell of 60 atoms whose images lie 9.8 Å apart. There, at one mean-value k-point, away from Γ, VASP relaxed 16 defect structures with PBEsol, and then, with r²SCAN, the best at each charge that the defect held. A relaxation stops, often at its first step in the second functional, once it is predicted to gain under 4 meV more in the first or 8 meV in the second, and that gain is counted. One that runs out of steps may have up to 50 meV left. The size correction (after Kumagai and Oba) uses a static permittivity of 6.3 to 8.3 by axis. Of three sites it is on the one that is lowest at a charge of −2, by 0.09 and 0.59 eV in PBEsol. Its other charges were started only there, and on another site its levels may differ. Of the seven sites that O has, only three were calculated.", "The band edges are HSE06's, by our DFT code, 4.9 eV apart. Aligned by the mean electrostatic potential, HSE06's valence-band top lies 0.84 eV below r²SCAN's, and its conduction-band bottom 0.35 eV above r²SCAN's, whose gap is 3.66 eV with the supercell's settings. Unless it is said below, a deep level stays put while those edges move, so its depth changes by that edge's shift.", "The defect's levels aren't settled, since at a charge of +2 the whole cell rearranged. Started from the same rearrangement, the perfect supercell gains nothing that matters in PBEsol, so the rearrangement is the defect's own, and reaches too far for this cell.", "The study goes on without counting those runs of the defect, so none of the numbers below is settled. That leaves no calculated state at a charge of +2, though one there may be stable. It may lie far lower, so any formation energy below may be far too high, and any charge beyond those that were calculated is a guess. As the Fermi level rises through the gap, the defect's charge goes from +1 to 0, then −2. (+1/0) lies 2.88 eV above the valence-band top and 1.97 eV below the conduction-band bottom. (0/−2) lies 3.88 eV above the valence-band top and 0.97 eV below the conduction-band bottom. It takes more than one electron at once, but there the charge −1 lies 0.00 eV higher, so near that a negative U isn't shown.", "At a charge of −2, it has 2 Mo at 1.84 to 1.89 Å, where O had 2 Mo at 1.86 to 1.90 Å. At a charge of 0, it has 1 O at 1.42 Å and 2 Mo at 2.00 to 2.05 Å, where O had 2 Mo at 1.86 to 1.90 Å, and lies 0.9 Å off the site. At a charge of +1, with one unpaired electron and 51% of the atoms' spin on one C, it has 1 O at 1.37 Å and 1 Mo at 2.08 Å, where O had 2 Mo at 1.86 to 1.90 Å (of which 1 Mo is now 2.12 Å away), and lies 1.0 Å off the site, and 2 O atoms have moved 0.6 to 0.7 Å off their sites.", "Formation energy, not settled: 6.68 eV with the Fermi level in mid-gap (4.25 eV at the valence-band top and 5.19 eV at the conduction-band bottom), under the conditions of growth that favour the defect most, with chemical potentials, counted from the elements at 0 K, of −1.81 eV for C and −1.22 eV for O, in equilibrium with solid MoO₃ from the Materials Project, solid ZnMoO₄ from the Materials Project, solid Mo₉O₂₆ from the Materials Project and solid ZnCO₃ from the Materials Project. These energies put the crystal 52 meV per atom above its competing phases of other formulas, so it is taken as level with them, which narrows the chemical potentials' range or fixes them.", "At a charge of 0 the defect can capture a hole from the valence-band top, which frees 2.88 eV. Its luminescence isn't settled, since its levels aren't, so these numbers are only for information. The atoms then move, by 3.2 amu^½ Å in mass-weighted distance, and give 0.76 eV to phonons, so the emission peaks at 2.12 eV. Of that relaxation, 0.32 eV is the correction for the cell's size, mostly for the ions' polarisation beyond it. The motion and its forces are only those within the cell. By the forces that set off that motion, the phonons' mean energy is 91 meV, and so the Huang–Rhys factor is 8.3. That makes the band 0.62 eV wide at half its height in the cold, and 0.64 eV at 300 K. The two states' parabolas cross 1.5 eV up, which is the classical barrier to capture without light. Any error in HSE06's gap passes into these energies.", "At a charge of +2 at least one starting structure didn't settle, or rearranged the whole cell, and is left out.", "These further numbers aren't settled. A state at a charge of +2 isn't counted, since the whole cell rearranged. If it is counted, then by r²SCAN's own states, at +2, +1, 0, −1 and −2, (+2/+1) lies 2.31 eV above the valence-band top.", "The remaining notes are on the crystal's structure and ground state.", "The crystal's relaxation moved far from the starting structure."]}, "run_times": {"this_property": ["Our DFT code, r²SCAN single point (20 atoms, 36 k-points): 18 s on 4 vCPUs (AMD EPYC).", "Our DFT code, HSE06 single point with band energies (20 atoms, 20 k-points, bands at 4 k-points): 2.8 min on 16 vCPUs (Intel Xeon).", "Our DFT code, r²SCAN single point with band energies (20 atoms, 60 k-points, bands at 4 k-points): 26 s on 4 vCPUs (AMD EPYC).", "Our DFT code, r²SCAN DFPT Γ-point phonons, permittivity and Born charges with their ground state (20 atoms, 36 k-points, further k-points of its own for the field's response): 78 s on 16 vCPUs (AMD EPYC).", "pydefect, finite-size charge corrections, 19 runs: 2 to 3 s each on 4 vCPUs (AMD EPYC), summing to 41 s.", "Its runs, timed or not, include those on the perfect crystal, and any on an element, but not those behind its hull of competing phases."]}}